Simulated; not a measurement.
{"formula": "CeAs2P3", "space_group": "P2_1/m", "property": "plasma frequency and Fermi velocity", "method": {"name": "r²SCAN", "program": "The DFT code and BoltzTraP2 26.3.1", "known_error": "In our tests on 28 metals, its plasma frequencies missed the measured ones by 13% in the median and were mostly too high, most of all in the magnets Fe and FeSn, at 1.7 and 2.6 times the measured."}, "notes": ["BoltzTraP2 interpolated the bands from 6310 irreducible k-points. The sums over the Fermi surface are at 300 K, without spin–orbit coupling. The plasma frequency is Drude's, unscreened. All electrons are taken to have one mean free path λ, which isn't calculated. Correlations that make electrons heavier are left out.", "These are the figures of the magnetic order that is given, and can change much with that order.", "Where Ce's 4f states lie at the Fermi level, their correlation can make the real velocity and plasma frequency far lower.", "The remaining notes are on the crystal's structure and ground state.", "r²SCAN leaves the 4f electron of trivalent Ce at the Fermi level, which can make an insulator a metal. A partly filled 4f shell has several states in r²SCAN, and a calculation can end in one that is up to 0.1 eV per atom above the lowest.", "r²SCAN can give a metal moments that are too large, or that the real one lacks, and can choose the wrong order."], "caution": "Some of these results are doubtful; see the notes after them.", "structure": {"cell": {"a": 4.926, "b": 9.784, "c": 5.708, "beta": 107.23}, "sites": [["Ce", "2e", 0.0704, 0.25, 0.3833], ["As", "4f", 0.275, 0.551, 0.379], ["P", "2e", 0.2795, 0.25, 0.9308], ["P", "4f", 0.3823, 0.5938, 0.0194]], "relaxed_in": "r²SCAN", "starting_structure": "a calculated one, made by putting other elements into a structure from the Materials Project or the Crystallography Open Database and relaxing it with the learned potential PET-OMat"}, "values": {"plasma_frequency_eV": 0.42, "rms_fermi_velocity_1e5_m_per_s": 1.96, "resistivity_times_mean_free_path_1e-16_ohm_m2": 583, "lowest_plasma_frequency_eV": 0.28, "highest_plasma_frequency_eV": 0.49, "resistivity_times_mean_free_path_along_best_axis_1e-16_ohm_m2": 457, "resistivity_times_mean_free_path_along_worst_axis_1e-16_ohm_m2": null}, "ground_state": {"method": "r²SCAN", "program": "dft", "energy_above_hull_meV_per_atom": 12, "magnetic_order": "antiferromagnetic", "kind_of_order_is_decided_in_this_method": false}, "notes_on_the_results": {"notes": ["The plasma frequency is 0.49 eV at 13° from the normal to the bc plane, 0.47 along b and 0.28 at 13° from c, with a root mean square of 0.42. On their own k-mesh, these sums have 0.039 states per eV and atom at the Fermi level.", "The resistivity times λ is 457 × 10⁻¹⁶ Ω m² at 12° from the normal to the bc plane, 479 along b and 1100 at 12° from c, with a harmonic mean of 583. A product of over 999 isn't given as a value, since it is only rough, and the k-mesh's noise can make it far too low.", "In this method it has few carriers, whose number rests on a slight overlap of the bands, so these figures are only rough.", "The remaining notes are on the crystal's structure and ground state.", "The magnetic order is undecided, since the lowest states are too close to rank with confidence.", "The ground state's bands, in r²SCAN, touch or overlap only slightly, and that functional can close a real gap."]}, "run_times": {"this_property": ["r²SCAN single point with band energies, 25 runs (24 atoms, 192 k-points, spin-polarised): from 2.1 min (bands at 126 k-points) to 6.5 min (bands at 574 k-points) on 16 vCPUs (Intel Xeon), summing to 1.7 h.", "BoltzTraP2, band interpolation and Boltzmann transport, 5 runs (24 atoms, 14 bands): from 2 s (52 irreducible k-points) to 29 s (2,301 irreducible k-points) on 4 vCPUs (Intel Xeon), summing to 43 s.", "BoltzTraP2, band interpolation and Boltzmann transport (24 atoms, 14 bands, 6,310 irreducible k-points): 1.7 min on 32 vCPUs (Intel Xeon).", "Together these used 28 vCPU-hours."]}}